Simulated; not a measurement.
{"formula": "Mn2CoInN", "space_group": "P4/mmm", "property": "relaxed structure and formation energy", "method": {"name": "r²SCAN", "program": "dft", "known_error": "On magnetic metals in our tests, it missed measured formation enthalpies by 0.08 eV per atom and volumes by 2% on average. Its competing phases and elements may have used any of our builds. Put on one zero, their energies agreed within 0.13 meV per atom in nine of ten, but about one magnetic run in fifty ended in another state."}, "notes": ["A learned potential took the relaxation's first steps, and DFT finished it. No distortion of lower symmetry was looked for, except any that an order of spins or orbitals brings, so the crystal may be unstable against one.", "The hull is built from a list of measured and predicted phases of these elements, in the same method. Most of those were relaxed by a learned potential and then loosely by DFT, which in a few left the potential's cell as it was.", "In our tests the cohesive energies of 22 transition metals missed by 0.4 eV per atom on average, and a compound carries its elements' errors in proportion.", "The states at the Fermi level are averaged over about 0.1 eV.", "Our list of phases has no other structure of this formula, so none was compared.", "r²SCAN can give a metal moments that are too large, or that the real one lacks, and can choose the wrong order.", "r²SCAN's large moments on Mn made several metals' volumes over 5% too large in our tests."], "caution": "Some of these results are doubtful; see the notes after them.", "structure": {"cell": {"a": 3.99, "c": 4.022}, "sites": [["Mn", "2e", 0, 0.5, 0.5], ["Co", "1a", 0, 0, 0], ["In", "1c", 0.5, 0.5, 0], ["N", "1b", 0, 0, 0.5]], "relaxed_in": "r²SCAN", "before_relaxation": {"source": "a calculated one from the Alexandria database", "space_group": "P4/mmm", "cell": {"a": 3.843, "c": 4.005}, "sites": [["Mn", "2e", 0, 0.5, 0.5], ["Co", "1a", 0, 0, 0], ["In", "1c", 0.5, 0.5, 0], ["N", "1b", 0, 0, 0.5]]}}, "values": {"formation_energy_eV_per_atom": -0.198, "energy_above_hull_meV_per_atom": 140, "cohesive_energy_eV_per_atom": 3.87, "band_gap_eV": 0.0, "states_at_fermi_level_per_eV_per_atom": 0.3, "unenhanced_sommerfeld_coefficient_mJ_per_K2_per_mol_of_atoms": 0.7, "density_g_per_cm3": 7.72, "volume_Å3_per_atom": 12.8, "magnetic_order": "antiferromagnetic", "kind_of_order_is_decided_in_this_method": true, "net_moment_μB_per_formula_unit": 0.0, "dimensions_of_bonding": 3, "is_polar": false, "nearest_neighbours_Å": {"Mn–N": 1.99, "Co–N": 2.01, "Co–In": 2.82}, "neighbours": {"Mn": "2 N at 1.99 Å (180° apart), 4 Mn at 2.82 Å, 4 Co at 2.83 Å and 4 In at 2.83 Å", "Co": "2 N at 2.01 Å (180° apart), 4 In at 2.82 Å and 8 Mn at 2.83 Å", "In": "4 Co at 2.82 Å and 8 Mn at 2.83 Å [cuboctahedron]", "N": "4 Mn at 1.99 Å and 2 Co at 2.01 Å [NMn₄Co₂ octahedron]"}, "shortest_distances_of_other_pairs_Å": {"Co–Co": 3.99, "In–In": 3.99}, "lowest_mixture_of_other_formulas": [{"formula": "Mn3N2", "space_group": "I4/mmm", "share_of_atoms": 0.5, "formation_energy_eV_per_atom": -0.585, "structure_is_from": "the Materials Project"}, {"formula": "MnCo2", "space_group": "Cmmm", "share_of_atoms": 0.3, "formation_energy_eV_per_atom": -0.151, "structure_is_from": "our own calculations"}, {"formula": "In", "share_of_atoms": 0.2}], "energy_above_that_mixture_meV_per_atom": 140}, "notes_on_the_results": {"notes": ["The formation energy is relative to antiferromagnetic δ-Mn (lower in r²SCAN than its usual form), ferromagnetic fcc Co (lower in r²SCAN than its usual form), tetragonal In and N₂ molecules.", "In its magnetic order, a distortion strains the crystal by up to 2.8%, which is averaged out in the structure that is given.", "It has no gap, as the valence and conduction bands overlap, by at least 0.45 eV."]}, "run_times": {"relaxation_and_ground_state": ["The learned potential PET-OMat, first guess at the structure, which DFT may not use (5 atoms): 8 s on 4 vCPUs (Intel Xeon).", "r²SCAN single point, 15 runs (spin-polarised): from 8 s (5 atoms, 686 k-points, light settings) to 49 s (5 atoms, 1,728 k-points) on 4 vCPUs, summing to 4.7 min.", "r²SCAN single point, 5 runs (spin-polarised): from 8 s (10 atoms, 7×7×7 k-mesh, light settings) to 34 s (20 atoms, 432 k-points) on 16 vCPUs (AMD EPYC), summing to 94 s.", "r²SCAN relaxation (5 atoms, 640 k-points, spin-polarised, 6 steps): 30 s on 4 vCPUs (Intel Xeon).", "r²SCAN relaxation, 6 runs (spin-polarised): from 11 s (5 atoms, 588 k-points, 5 steps) to 76 s (10 atoms, 7×7×7 k-mesh, 7 steps) on 16 vCPUs, summing to 2.8 min.", "r²SCAN single point with band energies, 3 runs (10 atoms, 864 k-points, spin-polarised): from 11 s (bands at 35 k-points) to 39 s (bands at 418 k-points) on 16 vCPUs, summing to 68 s.", "Together these used 1.8 vCPU-hours."]}}